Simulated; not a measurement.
{"material": "amorphous SiO₂/largely crystalline HfO₂ with an oxide layer of 50% Be and 50% Ho, at 10.9×10¹⁴ cations/cm²", "family": "thinner and thicker dipole layers between amorphous silica and largely crystalline hafnia", "design": {"dopant": "Ho", "codopant": "Be", "share": 50, "cations": 12}, "added_cations_1e14_per_cm2": {"Be": 5.44, "Ho": 5.44}, "method": "Learned potentials made this structure. NEP89 quenched the two films, and PET-MAD relaxed them, and then, with every mass set to 25 u, melted the middle of the stack at 5000 K, held it at 3200 K for 4.5 ps, cooled it to 1400 K in 9 ps and then to 100 K, and relaxed it. r²SCAN in our DFT code at 500 eV (PAW, Γ point, dipole correction) then relaxed it for up to 12 steps, towards 0.12 eV/Å. Atoms tagged 0 stayed where the potentials put them, and those tagged 2 moved as one body. The undoped stacks' and crystalline oxides' values were calculated beforehand in our DFT code, with the same PAW files. A threshold shift is the vacuum step of a blank, which is the same stack with a layer of HfO₂, less this stack's. The learned potential is poor for open 4f shells, so it melted Y in place of Ho, and only the DFT relaxation tells the two apart. There Ho is trivalent, with its 4f electrons held in the core, so their levels are left out of the gap. The blank's layer has as many cations as this one. What HSE06 adds to the blank is taken from a blank with eight. No cell was tested for whether bonds still join the silica to the hafnia.", "check_against_measurements": "At this dose the method failed its check. With La, Al and Y, mean shifts from the blank were 0.37 V off, where predicting no shift gives 0.29, though the three came out in the measured order. From the stack with no layer, which wasn't the check's zero, they were 0.20 V off. The measured values were interpolated or scaled from other doses, and the other elements and quantities are unchecked at this one. No measured shift was compared for Be. No measured shift was compared for Ho.", "limits": "There is no silicon channel, gate metal or fixed charge, and the layer was put at the interface by hand. The potentials have no explicit long-range electrostatics. PET-MAD's energies favour large dipoles more than r²SCAN's do, so it probably exaggerates differences between layers. The slab's free faces can set its gap. The melt's height is fixed by an assumed volume for each oxide, which the added thickness mostly repeats.", "note": "This is one small glass. Its step scatters from glass to glass by 0.6 to 1.2 V, depending on the layer, so only the mean of many is a prediction. A state's shares are as our DFT code divides it among the atoms, and another division would give other shares.", "caution": "Some of these results are doubtful; see the notes after them.", "zero_of_the_shifts": "The blank only adds HfO₂ to HfO₂, which should shift nothing, yet its vacuum step lies 0.41 ± 0.05 V from that of the stack with no layer, for an unknown cause. So the zero of these shifts is unsure by about that much, and those from the blank were mostly more negative than the measured ones. This layer's mean shift is negative from the blank and positive from the stack with no layer, so the calculation doesn't show which way it moves a threshold.", "threshold_shift_of_all_cells_V": {"mean": -0.375, "standard_error": 0.075, "cells": 128, "mean_from_the_stack_with_no_layer": 0.035}, "r2SCAN": {"vacuum_step_hafnia_less_silica_eV": -1.742, "slab_gap_eV": 4.187, "highest_filled_state_shares": {"O": 0.94, "Si": 0.04, "Hf": 0.0, "Be": 0.02, "Ho": 0.0}, "lowest_empty_state_shares": {"O": 0.4, "Si": 0.0, "Hf": 0.6, "Be": 0.0, "Ho": 0.0}, "threshold_shift_V": -0.052, "largest_force_left_eV_per_angstrom": 0.366, "dopants": {"Be": {"effective_coordination_number": 3.14, "oxygen_bond_angstrom": 1.57, "share_of_its_oxygens_on_Si": 0.56, "share_of_its_oxygens_on_Hf": 0.38}, "Ho": {"effective_coordination_number": 5.29, "oxygen_bond_angstrom": 2.272, "share_of_its_oxygens_on_Si": 0.52, "share_of_its_oxygens_on_Hf": 0.48}}, "Si_O_Si_bridges": 40, "oxygens_on_one_Si": 16, "O_O_bonds": 0}, "structure_from_the_learned_potentials": {"cell_angstrom": [10.5, 10.5, 30.0], "elements": "O O O O O O O O O O Si O O Si O Si O Si Si Si O O Si O Si Si O O O O O O O O O Si Si Si Si O O O O Si Si Si Si O O O O O O Si O Si Si Si O Si Si O O O Si O O O O O O O O O Hf O O Hf O O O O Hf Hf O Hf Hf O O O O O O O Hf Hf Hf O O O Hf O O O O Hf O O O O O Hf Hf O O O O Hf O O O Hf Hf O O Hf Hf O O O Hf O Hf O O Hf Hf O Hf O Hf O O O Be O O Ho O Be O O O O O O Ho Be O Be Be O O O Ho Be Ho Ho O Ho O", "tags": "111111010110011001101100110001111110100000001100101011010100010101000000212212122222111121121111122112211112221212222211212122112222211111212211111111111111111111111111111", "positions_angstrom": [[6.837, 5.742, 12.758], [0.585, 2.986, 14.551], [9.149, 9.843, 10.906], [0.79, 0.788, 10.63], [9.773, 3.318, 10.198], [10.31, 0.498, 15.249], [4.453, 9.65, 7.078], [8.78, 1.743, 13.591], [8.537, 1.467, 6.629], [9.429, 5.451, 11.678], [5.278, 5.424, 12.606], [7.376, 3.233, 5.316], [0.946, 4.693, 7.318], [5.431, 2.823, 14.146], [5.686, 0.266, 10.937], [6.876, 3.673, 9.239], [5.668, 2.308, 6.841], [5.888, 9.454, 11.829], [0.675, 2.464, 10.535], [7.638, 4.477, 6.357], [7.536, 4.692, 10.259], [6.98, 2.112, 9.707], [7.037, 1.801, 6.101], [3.736, 7.984, 9.137], [9.8, 2.012, 14.786], [10.276, 10.276, 9.862], [4.227, 7.091, 6.73], [0.634, 2.072, 6.909], [2.06, 8.692, 7.211], [2.276, 6.978, 14.823], [4.498, 6.02, 13.991], [4.68, 6.054, 11.189], [8.309, 7.663, 12.043], [1.21, 2.916, 11.925], [6.806, 6.229, 17.004], [10.15, 5.696, 7.341], [2.964, 5.535, 14.525], [1.544, 3.213, 7.647], [5.978, 0.838, 9.488], [6.539, 0.26, 5.724], [0.088, 8.867, 9.043], [5.784, 6.479, 8.706], [7.687, 3.846, 7.855], [4.573, 2.698, 7.967], [8.399, 6.195, 12.708], [4.982, 7.162, 9.966], [0.469, 8.68, 7.461], [9.09, 5.178, 6.216], [8.902, 6.183, 14.227], [5.279, 3.87, 8.881], [5.928, 8.246, 10.743], [10.352, 9.984, 6.686], [5.164, 3.807, 12.859], [8.82, 9.14, 12.294], [9.738, 0.863, 8.816], [2.047, 8.175, 15.911], [5.798, 6.813, 7.099], [9.177, 4.823, 10.199], [4.536, 1.378, 8.923], [9.944, 0.983, 7.215], [3.575, 8.362, 7.548], [2.839, 7.498, 17.219], [6.461, 5.6, 6.27], [6.177, 1.443, 13.719], [6.073, 9.755, 6.941], [4.781, 9.258, 12.924], [9.519, 5.755, 8.835], [6.605, 8.215, 6.789], [3.15, 3.108, 7.306], [6.627, 10.364, 8.356], [1.504, 2.949, 9.235], [10.481, 7.232, 6.944], [4.634, 1.385, 22.867], [7.83, 10.5, 19.01], [1.132, 8.106, 24.256], [1.13, 9.36, 22.673], [9.837, 7.978, 20.823], [6.381, 5.522, 23.156], [8.464, 9.406, 16.398], [1.134, 6.635, 22.869], [6.38, 4.147, 24.626], [8.128, 9.362, 22.673], [9.882, 5.523, 23.156], [4.634, 2.855, 24.258], [5.482, 8.398, 18.497], [1.112, 3.775, 20.478], [9.58, 1.344, 19.351], [2.913, 10.436, 21.181], [8.131, 6.638, 22.866], [6.3, 2.764, 20.905], [2.906, 2.683, 20.358], [1.135, 4.109, 22.676], [6.288, 5.304, 20.945], [7.365, 9.921, 12.67], [2.684, 6.615, 19.12], [1.164, 9.265, 20.492], [6.208, 1.438, 19.359], [2.884, 1.707, 24.684], [2.881, 4.148, 24.635], [2.173, 2.11, 17.086], [8.06, 3.853, 20.638], [9.877, 1.708, 24.683], [2.884, 6.958, 24.684], [4.406, 0.509, 19.398], [0.433, 8.52, 15.844], [6.483, 6.621, 19.249], [1.224, 5.199, 18.927], [6.381, 9.398, 24.632], [8.132, 1.39, 22.858], [4.632, 6.637, 22.865], [3.04, 8.083, 20.414], [9.879, 0.272, 23.157], [4.596, 4.055, 20.464], [6.38, 6.956, 24.683], [9.882, 6.958, 24.682], [4.638, 9.361, 22.671], [4.629, 4.11, 22.675], [2.881, 0.272, 23.156], [0.946, 7.812, 18.999], [6.411, 7.975, 20.791], [1.131, 1.385, 22.873], [4.705, 9.318, 20.543], [4.633, 8.106, 24.256], [9.932, 5.247, 20.931], [2.882, 9.399, 24.625], [8.132, 2.856, 24.252], [6.703, 9.593, 17.314], [6.388, 0.044, 21.026], [8.132, 4.114, 22.67], [6.386, 1.705, 24.681], [8.131, 8.107, 24.257], [9.88, 4.15, 24.628], [6.384, 0.27, 23.156], [2.872, 5.246, 20.916], [9.85, 10.488, 20.888], [9.878, 6.491, 19.303], [8.149, 9.075, 20.571], [7.994, 2.59, 18.891], [1.132, 2.858, 24.26], [8.238, 7.779, 18.833], [2.883, 5.52, 23.161], [9.877, 9.4, 24.629], [0.42, 2.781, 18.734], [2.782, 9.516, 15.479], [1.273, 1.196, 17.964], [5.919, 0.889, 17.195], [5.716, 8.804, 15.758], [8.959, 7.239, 16.023], [9.781, 2.719, 20.914], [2.953, 1.052, 20.013], [1.622, 0.43, 19.307], [9.749, 5.62, 17.204], [5.238, 3.201, 18.668], [9.221, 2.806, 16.132], [6.055, 3.567, 15.49], [9.933, 9.177, 13.403], [0.768, 3.845, 16.773], [9.724, 10.305, 16.55], [4.572, 5.793, 18.882], [7.533, 0.984, 13.279], [0.108, 9.617, 14.634], [8.037, 5.197, 19.123], [2.224, 4.695, 13.461], [3.188, 4.834, 16.016], [4.545, 10.386, 14.674], [1.329, 3.499, 13.264], [4.891, 6.89, 16.319], [4.14, 2.809, 16.782], [4.06, 2.116, 14.716], [7.687, 4.074, 17.046], [10.334, 0.459, 17.742]]}, "structure_after_r2SCAN": {"cell_angstrom": [10.5, 10.5, 30.0], "elements": "O O O O O O O O O O Si O O Si O Si O Si Si Si O O Si O Si Si O O O O O O O O O Si Si Si Si O O O O Si Si Si Si O O O O O O Si O Si Si Si O Si Si O O O Si O O O O O O O O O Hf O O Hf O O O O Hf Hf O Hf Hf O O O O O O O Hf Hf Hf O O O Hf O O O O Hf O O O O O Hf Hf O O O O Hf O O O Hf Hf O O Hf Hf O O O Hf O Hf O O Hf Hf O Hf O Hf O O O Be O O Ho O Be O O O O O O Ho Be O Be Be O O O Ho Be Ho Ho O Ho O", "tags": "111111010110011001101100110001111110100000001100101011010100010101000000212212122222111121121111122112211112221212222211212122112222211111212211111111111111111111111111111", "positions_angstrom": [[6.691, 5.86, 12.65], [0.223, 3.41, 14.286], [9.013, 9.828, 10.8], [0.722, 0.781, 10.674], [9.827, 3.39, 10.328], [10.024, 0.908, 15.026], [4.453, 9.65, 7.078], [8.42, 2.088, 13.398], [8.537, 1.467, 6.629], [9.33, 5.606, 11.676], [5.14, 5.512, 12.497], [7.376, 3.233, 5.316], [0.946, 4.693, 7.318], [5.184, 2.962, 13.996], [5.625, 0.275, 10.92], [6.876, 3.673, 9.239], [5.668, 2.308, 6.841], [5.859, 9.463, 11.796], [0.71, 2.468, 10.56], [7.638, 4.477, 6.357], [7.537, 4.682, 10.263], [6.982, 2.11, 9.712], [7.037, 1.801, 6.101], [3.736, 7.984, 9.137], [9.475, 2.401, 14.557], [10.234, 10.267, 9.861], [4.227, 7.091, 6.73], [0.634, 2.072, 6.909], [2.06, 8.692, 7.211], [2.21, 7.364, 14.558], [4.285, 6.124, 13.824], [4.55, 6.121, 11.097], [8.243, 7.82, 12.306], [1.379, 2.868, 11.922], [6.417, 6.761, 16.634], [10.15, 5.696, 7.341], [2.68, 5.82, 14.254], [1.544, 3.213, 7.647], [5.978, 0.838, 9.488], [6.539, 0.26, 5.724], [0.088, 8.867, 9.043], [5.784, 6.479, 8.706], [7.687, 3.846, 7.855], [4.573, 2.698, 7.967], [8.266, 6.266, 12.734], [4.979, 7.201, 9.931], [0.469, 8.68, 7.461], [9.09, 5.178, 6.216], [8.646, 6.151, 14.288], [5.279, 3.87, 8.881], [5.965, 8.248, 10.722], [10.352, 9.984, 6.686], [5.021, 3.897, 12.662], [8.778, 9.325, 12.304], [9.738, 0.863, 8.816], [1.619, 8.491, 15.598], [5.798, 6.813, 7.099], [9.169, 4.869, 10.226], [4.536, 1.378, 8.923], [9.944, 0.983, 7.215], [3.575, 8.362, 7.548], [2.481, 8.064, 16.928], [6.461, 5.6, 6.27], [5.869, 1.516, 13.655], [6.073, 9.755, 6.941], [4.684, 9.263, 12.818], [9.519, 5.755, 8.835], [6.605, 8.215, 6.789], [3.15, 3.108, 7.306], [6.627, 10.364, 8.356], [1.504, 2.949, 9.235], [10.481, 7.232, 6.944], [4.15, 1.886, 22.534], [7.344, 10.994, 18.67], [0.648, 8.607, 23.924], [0.645, 9.861, 22.341], [9.371, 8.485, 20.498], [5.897, 6.022, 22.824], [7.96, 9.86, 16.029], [0.65, 7.135, 22.536], [5.896, 4.648, 24.294], [7.644, 9.863, 22.341], [9.398, 6.024, 22.824], [4.15, 3.355, 23.926], [5.074, 9.003, 18.288], [0.615, 4.244, 20.139], [9.066, 1.832, 19.002], [2.426, 10.926, 20.851], [7.647, 7.138, 22.534], [5.824, 3.253, 20.602], [2.394, 3.163, 20.075], [0.651, 4.61, 22.344], [5.775, 5.799, 20.606], [7.283, 10.061, 12.651], [2.236, 7.098, 18.829], [0.687, 9.744, 20.168], [5.728, 1.926, 19.045], [2.4, 2.208, 24.352], [2.397, 4.649, 24.302], [1.706, 2.497, 16.769], [7.563, 4.346, 20.305], [9.393, 2.209, 24.351], [2.4, 7.459, 24.352], [3.909, 1.046, 19.092], [0.029, 8.683, 15.736], [6.024, 7.14, 18.952], [0.805, 5.651, 18.594], [5.897, 9.899, 24.299], [7.648, 1.891, 22.525], [4.148, 7.138, 22.532], [2.588, 8.572, 20.108], [9.395, 0.773, 22.825], [4.112, 4.516, 20.158], [5.896, 7.456, 24.351], [9.398, 7.459, 24.35], [4.154, 9.862, 22.339], [4.145, 4.61, 22.343], [2.397, 0.773, 22.824], [0.511, 8.26, 18.709], [5.972, 8.447, 20.52], [0.647, 1.886, 22.541], [4.233, 9.825, 20.21], [4.149, 8.607, 23.924], [9.466, 5.738, 20.599], [2.398, 9.9, 24.293], [7.648, 3.357, 23.92], [6.187, 10.089, 16.958], [5.914, 0.54, 20.689], [7.648, 4.615, 22.338], [5.902, 2.206, 24.348], [7.647, 8.607, 23.925], [9.396, 4.65, 24.295], [5.9, 0.77, 22.823], [2.438, 5.764, 20.574], [9.367, 10.996, 20.554], [9.42, 6.969, 18.982], [7.677, 9.571, 20.235], [7.498, 3.108, 18.546], [0.648, 3.359, 23.928], [7.788, 8.263, 18.512], [2.399, 6.021, 22.828], [9.393, 9.9, 24.296], [-0.044, 3.236, 18.404], [1.914, 9.904, 14.82], [0.779, 1.605, 17.634], [5.425, 1.387, 16.949], [4.96, 9.296, 15.574], [8.543, 7.658, 15.769], [9.283, 3.211, 20.571], [2.459, 1.539, 19.693], [1.158, 0.881, 18.968], [9.292, 6.058, 16.987], [4.695, 3.691, 18.39], [8.89, 3.215, 15.893], [5.731, 3.808, 15.296], [9.98, 9.546, 13.281], [0.385, 4.286, 16.488], [9.248, 10.727, 16.206], [4.141, 6.378, 18.426], [7.268, 1.145, 13.196], [0.27, 10.12, 14.453], [7.542, 5.701, 18.813], [1.865, 5.077, 13.18], [2.749, 5.138, 15.766], [3.938, 10.64, 14.206], [1.132, 3.764, 13.072], [4.425, 7.225, 16.058], [3.716, 3.087, 16.528], [3.726, 2.364, 14.466], [7.37, 4.601, 16.694], [9.819, 0.856, 17.454]]}, "notes_on_the_results": {"known_limit": "Where our DFT code holds a lanthanide's 4f shell in the core, it uses pslibrary's PAW files with an added f projector. That projector was set by agreement with VASP, so a repeat in VASP isn't wholly independent. "}, "run_times": ["melt and quench of 2 cells with the learned potential PET-MAD, 64 runs (171 atoms): 2,297 to 5,352 s each on 4 vCPUs (AMD EPYC, Intel Xeon).", "r²SCAN relaxation in our DFT code, 128 runs (171 atoms): 134 to 730 s each on 16 vCPUs (AMD EPYC, Intel Xeon).", "HSE06 single point in our DFT code, 4 runs (171 atoms): 404 to 484 s each on 16 vCPUs (AMD EPYC)."]}